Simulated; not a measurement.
{"formula": "K2Mn3I8", "space_group": "C2/m", "property": "magnetic ground state among collinear orders", "method": {"name": "r²SCAN+U+rVV10 (U = 1.7 eV on Mn)", "program": "dft", "known_error": "On oxides and halides with a U in our tests, it told rightly whether a magnet has a net moment or is an antiferromagnet in 158 of 184, missed measured ordered moments by 0.3 μB on average, and gave an order to 10 of 11 that really have none. Its competing phases and elements may have used any of our builds. Put on one zero, their energies agreed within 0.13 meV per atom in nine of ten, but about one magnetic run in fifty ended in another state."}, "notes": ["The moments are spins alone, and a site's is that within a sphere whose radius is about 0.4 of its atom's shortest bond.", "A label such as Mn1 counts that element's sites, in the structure's order.", "The values with spin–orbit coupling rest on a further run, with no atom moved and the spins started along c. All the others leave it out.", "In our tests on five chlorides and bromides, the gap in r²SCAN with a U was up to 1.5 eV too narrow.", "With spin–orbit coupling a gap in r²SCAN+U+rVV10 is usually too narrow, so it needn't be nearer the real one than the gap without."], "caution": "Some of these results are doubtful; see the notes after them.", "structure": {"cell": {"a": 16.816, "b": 8.496, "c": 7.419, "beta": 107.25}, "sites": [["K", "4i", 0.257, 0, 0.8332], ["Mn", "2a", 0, 0, 0], ["Mn", "4h", 0, 0.2596, 0.5], ["I", "4i", 0.1021, 0, 0.3992], ["I", "4i", 0.3905, 0, 0.5602], ["I", "8j", 0.099, 0.2413, 0.8948]], "relaxed_in": "r²SCAN+U+rVV10 (U = 1.7 eV on Mn)", "starting_structure": "a calculated one from the Alexandria database"}, "values": {"magnetic_order": "antiferromagnetic", "kind_of_order_is_decided_in_this_method": true, "net_moment_μB_per_formula_unit": 0.0, "site_moments_μB": {"Mn1": [4.62, -4.62], "Mn2": [4.62, -4.62], "I1": [0.05, -0.05], "I3": [0.03, -0.03]}, "with_spin_orbit": {"sizes_of_spin_moments_μB": {"Mn": 4.62}}, "without_it_on_the_same_k_points": {"sizes_of_spin_moments_μB": {"Mn": 4.62}}, "list_of_orders": [{"order": "the ground state's order (spins opposed in all of the Mn2–Mn2 pairs at 4.09 Å, none of the Mn1–Mn2 pairs at 4.32 Å, none of the Mn2–Mn2 pairs at 4.41 Å and half of the Mn1–Mn2 pairs at 8.38 Å)", "energy_meV_per_magnetic_atom": -0.8}, {"order": "spins opposed in none of the Mn2–Mn2 pairs at 4.09 Å, none of the Mn1–Mn2 pairs at 4.32 Å, none of the Mn2–Mn2 pairs at 4.41 Å and all of the Mn1–Mn2 pairs at 8.38 Å", "energy_meV_per_magnetic_atom": -0.3}, {"order": "spins opposed in none of the Mn2–Mn2 pairs at 4.09 Å, half of the Mn1–Mn2 pairs at 4.32 Å, none of the Mn2–Mn2 pairs at 4.41 Å and half of the Mn1–Mn2 pairs at 8.38 Å", "energy_meV_per_magnetic_atom": 0.0}, {"order": "parallel spins", "energy_meV_per_magnetic_atom": 0}]}, "ground_state": {"method": "r²SCAN+U+rVV10", "program": "dft", "energy_above_hull_meV_per_atom": 40}, "notes_on_the_results": {"notes": ["By their coarse meshes of k-points, the list's energies can be several meV off.", "Spins are opposed in all of the Mn2–Mn2 pairs at 4.08 Å and in none of the Mn1–Mn2 pairs at 4.32 Å. The spins form (110) layers 1.9 to 3.6 Å apart, three up and three down.", "This is the lowest state found from 12 collinear starts. The list's distances and energies, per Mn, are from rougher runs with fewer k-points, on the structure relaxed from parallel spins. With the two compared states relaxed and with the full k-points, this state lies 0.9 meV per Mn below parallel spins. The list leaves out further states, from +0.3 up.", "The ground state's band edges weren't searched for again with spin–orbit coupling, so its gap with that may be too wide."]}}